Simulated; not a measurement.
{"formula": "Ca2Ag4Zn3Ga", "space_group": "P-4m2", "property": "electric field gradients and quadrupole couplings", "method": {"name": "r²SCAN", "program": "dft", "known_error": "In our tests on 74 crystals, 83 quadrupole couplings of various elements lay typically 10% from the measured ones, and within 25% four times in five, though small ones can be far off."}, "notes": ["The gradients are for atoms at rest. Vzz is the tensor's principal value of largest size. A coupling is the size of eQVzz/h, for the isotope's tabulated quadrupole moment Q (Stone, IAEA, INDC(NDS)-0833, 2021). A site's number counts its element's sites in the structure's order."], "caution": "Some of these results are doubtful; see the notes after them.", "structure": {"cell": {"a": 4.244, "c": 11.267}, "sites": [["Ca", "2g", 0, 0.5, 0.2543], ["Ag", "1a", 0, 0, 0], ["Ag", "1b", 0.5, 0.5, 0], ["Ag", "2g", 0, 0.5, 0.6388], ["Zn", "1c", 0.5, 0.5, 0.5], ["Zn", "2g", 0, 0.5, 0.8641], ["Ga", "1d", 0, 0, 0.5]], "relaxed_in": "r²SCAN", "starting_structure": "a calculated one from the Alexandria database"}, "values": {"sites": {"Ca": {"Vzz_1e21_V_per_m2": 1.11, "asymmetry": 0.23, "isotope": "43Ca", "quadrupole_coupling_size_MHz": 1.09, "highest_NQR_line_MHz": 0.233}, "Ag1": {"Vzz_1e21_V_per_m2": 1.84, "asymmetry": 0.0}, "Ag2": {"Vzz_1e21_V_per_m2": 2.16, "asymmetry": 0.0}, "Ag3": {"Vzz_1e21_V_per_m2": 3.36, "asymmetry": 0.98}, "Zn1": {"Vzz_1e21_V_per_m2": -1.44, "asymmetry": 0.0, "isotope": "67Zn", "quadrupole_coupling_size_MHz": 4.24, "highest_NQR_line_MHz": 1.27}, "Zn2": {"Vzz_1e21_V_per_m2": -3.28, "asymmetry": 0.03, "isotope": "67Zn", "quadrupole_coupling_size_MHz": 9.68, "highest_NQR_line_MHz": 2.9}, "Ga": {"Vzz_1e21_V_per_m2": -4.56, "asymmetry": 0.0, "Vzz_axis": "along c", "isotope": "69Ga", "quadrupole_coupling_size_MHz": 18.8, "highest_NQR_line_MHz": 9.42}}}, "ground_state": {"method": "r²SCAN", "program": "dft", "energy_above_hull_meV_per_atom": 75, "magnetic_order": "none"}, "notes_on_the_results": {"notes": ["At Ga, a coarser mesh of k-points changes the gradient by 8%.", "By Löwdin's projections, Ga's p orbital along the axis of Vzz holds 1.04 electrons, and the two across it 0.94 each on average. These counts move charge from anions to cations, so they compare only between sites with like neighbours, and to about 0.03 electron. In our tests an imbalance of under 0.2 electron followed the gradient poorly.", "At Ca, Ag1, Ag2, Ag3, Zn1 and Zn2, a coarser mesh of k-points may change the gradient by up to a quarter, or by 0.04 × 10²¹ V/m² where it is small.", "Where the asymmetry is near 1, Vzz's sign and axis say little."]}, "run_times": {"this_property": ["r²SCAN single point with electric field gradients, 2 runs (10 atoms): 27 s (968 k-points) and 33 s (1,960 k-points) on 16 vCPUs.", "r²SCAN single point (10 atoms, 432 k-points): 90 s on 4 vCPUs (Intel Xeon).", "Together these used 22 vCPU-minutes."]}}